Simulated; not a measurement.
{"material": "amorphous Pr₀.₉Ti₀.₁O₀.₉₄N₀.₄ on 4H-SiC", "family": "amorphous insulators on GaN and silicon carbide", "design": {"channel": "4H-SiC", "host": "Pr", "guest": "Ti", "share": 0.1, "nitrogen": 0.3}, "what": "one periodic stack of amorphous Pr₀.₉Ti₀.₁O₀.₉₄N₀.₄ and 4H-SiC(0001), with two interfaces", "formula": "Pr35Ti4C120H24N19O44Si120", "method": "Quenched from the melt with the learned potential PET-MAD, and partly relaxed in r²SCAN (our DFT code) with the channel's inner planes held. The barriers use this stack's line-up, HSE06 edges for the channel, and dielectric-dependent PBE0 edges for the vibrating glass. The channel is two mirrored halves, whose backs are capped with hydrogen and face each other across a gap.", "check_against_measurements": {"summary": "Barriers for holes were compared with 18 photoemission values from three groups, mostly of simple oxides on GaN. A change of insulator within one group's values was 0.63 eV off, against 1.03 eV for predicting no change, but among the metal oxides alone it was hardly better than predicting no change. Barriers for electrons failed the same check (1.6 eV off, no better than no change), and oxynitrides, the interface's own dipole and the other properties are unchecked.", "properties": {"barrier for holes": {"bar": "missed, with an error in a change of 0.63 eV, where 0.5 was allowed and predicting no change gives 1.03", "least_change_taken_as_resolved": "0.65 eV"}}, "failed": {"barrier for electrons": "an error in a change of 1.63 eV, against a bar of 0.50 and 1.60 for predicting no change"}}, "known_limit": "Against 12 measured cases on GaN and SiC, ten of this method's conduction edges were within about 0.8 eV, as often high as low. MgO's was about 3 eV too low, and that of an oxide of Al and Ti 1.5 eV too high. So a change in the barrier for electrons between insulators was no better than predicting none. Where our DFT code holds a lanthanide's 4f shell in the core, it uses pslibrary's PAW files with an added f projector. That projector was set by agreement with VASP, so a repeat in VASP isn't wholly independent.", "caveats": ["The learned potential treated Pr as La. DFT has Pr with its 4f shell in the core, so the edges leave out any 4f levels.", "By our own rule, a cell is partly crystallised if its cations' strongest Bragg peak is over half a perfect crystal's. Glassy ones have 0.15 to 0.4 of it, and some lie between.", "The hybrid's gaps of these glasses can miss those of real films by about 2 eV either way. Silica's is 9.9 eV against a measured 8.9 (Afanas'ev and Stesmans, 2000), and MgO's barriers on GaN are 2.3 eV for holes and 0.1 for electrons, against a measured 1.2 and 2.8 (Supardan and colleagues, 2019)."], "quench_ps": 13.8, "partly_crystallised": false, "strongest_bragg_peak_of_the_cations": 0.228, "barriers_ev": {"electrons": -0.651, "holes": 0.774}, "r2scan_gap_at_one_k_point_ev": 1.373, "largest_force_left_ev_angstrom": 0.385, "structure_from_learned_potential": {"lattice_angstrom": [[9.228, 5.328, 0.0], [-9.228, 5.328, 0.0], [0.0, 0.0, 47.952]], "sites_fractional": [["Si", 0.007, 0.4998, 0.5716], ["Si", 0.1612, 0.8308, 0.5721], ["Si", 0.9952, 0.9956, 0.5713], ["Si", 0.1649, 0.3301, 0.5707], ["Si", 0.3375, 0.6799, 0.5705], ["Si", 0.3333, 0.1675, 0.5742], ["Si", 0.4944, 0.5037, 0.5711], ["Si", 0.6664, 0.8378, 0.5709], ["Si", 0.5059, 0.0075, 0.5722], ["Si", 0.6751, 0.3432, 0.5743], ["Si", 0.8306, 0.6713, 0.5715], ["Si", 0.8406, 0.1666, 0.5702], ["C", 0.167, 0.6696, 0.558], ["C", 0.3328, 0.0005, 0.5603], ["C", 0.1663, 0.1635, 0.5591], ["C", 0.3294, 0.504, 0.5584], ["C", 0.5044, 0.8413, 0.5577], ["C", 0.5009, 0.3356, 0.5604], ["C", 0.664, 0.6684, 0.5585], ["C", 0.8332, 0.9982, 0.5571], ["C", 0.6724, 0.1739, 0.5594], ["C", 0.8392, 0.5067, 0.5597], ["C", 0.9981, 0.8327, 0.5581], ["C", 0.0026, 0.3345, 0.5574], ["Si", 0.1664, 0.6671, 0.5189], ["Si", 0.3331, 0.0003, 0.5199], ["Si", 0.1668, 0.1658, 0.5193], ["Si", 0.3323, 0.5006, 0.519], ["Si", 0.501, 0.8351, 0.5187], ["Si", 0.5, 0.3331, 0.52], ["Si", 0.6663, 0.6669, 0.5189], ["Si", 0.8331, 0.9994, 0.5184], ["Si", 0.6675, 0.1683, 0.5196], ["Si", 0.8342, 0.5011, 0.5196], ["Si", 0.9996, 0.8329, 0.5189], ["Si", 0.0005, 0.3338, 0.5185], ["C", 0.1667, 0.5, 0.506], ["C", 0.3333, 0.8333, 0.506], ["C", 0.1667, 1.0, 0.506], ["C", 0.3333, 0.3333, 0.506], ["C", 0.5, 0.6667, 0.506], ["C", 0.5, 0.1667, 0.506], ["C", 0.6667, 0.5, 0.506], ["C", 0.8333, 0.8333, 0.506], ["C", 0.6667, 1.0, 0.506], ["C", 0.8333, 0.3333, 0.506], ["C", 0.0, 0.6667, 0.506], ["C", 0.0, 0.1667, 0.506], ["Si", 0.1667, 0.5, 0.4665], ["Si", 0.3333, 0.8333, 0.4665], ["Si", 0.1667, 1.0, 0.4665], ["Si", 0.3333, 0.3333, 0.4665], ["Si", 0.5, 0.6667, 0.4665], ["Si", 0.5, 0.1667, 0.4665], ["Si", 0.6667, 0.5, 0.4665], ["Si", 0.8333, 0.8333, 0.4665], ["Si", 0.6667, 1.0, 0.4665], ["Si", 0.8333, 0.3333, 0.4665], ["Si", 0.0, 0.6667, 0.4665], ["Si", 0.0, 0.1667, 0.4665], ["C", 0.1667, 0.6667, 0.4533], ["C", 0.3333, 0.0, 0.4533], ["C", 0.1667, 0.1667, 0.4533], ["C", 0.3333, 0.5, 0.4533], ["C", 0.5, 0.8333, 0.4533], ["C", 0.5, 0.3333, 0.4533], ["C", 0.6667, 0.6667, 0.4533], ["C", 0.8333, 0.0, 0.4533], ["C", 0.6667, 0.1667, 0.4533], ["C", 0.8333, 0.5, 0.4533], ["C", 0.0, 0.8333, 0.4533], ["C", 0.0, 0.3333, 0.4533], ["Si", 0.1667, 0.6667, 0.414], ["Si", 0.3333, 0.0, 0.414], ["Si", 0.1667, 0.1667, 0.414], ["Si", 0.3333, 0.5, 0.414], ["Si", 0.5, 0.8333, 0.414], ["Si", 0.5, 0.3333, 0.414], ["Si", 0.6667, 0.6667, 0.414], ["Si", 0.8333, 0.0, 0.414], ["Si", 0.6667, 0.1667, 0.414], ["Si", 0.8333, 0.5, 0.414], ["Si", 0.0, 0.8333, 0.414], ["Si", 0.0, 0.3333, 0.414], ["C", 1.0, 0.5, 0.401], ["C", 0.1667, 0.8333, 0.401], ["C", 0.0, 0.0, 0.401], ["C", 0.1667, 0.3333, 0.401], ["C", 0.3333, 0.6667, 0.401], ["C", 0.3333, 0.1667, 0.401], ["C", 0.5, 0.5, 0.401], ["C", 0.6667, 0.8333, 0.401], ["C", 0.5, 1.0, 0.401], ["C", 0.6667, 0.3333, 0.401], ["C", 0.8333, 0.6667, 0.401], ["C", 0.8333, 0.1667, 0.401], ["Si", 1.0, 0.5, 0.3615], ["Si", 0.1667, 0.8333, 0.3615], ["Si", 0.0, 0.0, 0.3615], ["Si", 0.1667, 0.3333, 0.3615], ["Si", 0.3333, 0.6667, 0.3615], ["Si", 0.3333, 0.1667, 0.3615], ["Si", 0.5, 0.5, 0.3615], ["Si", 0.6667, 0.8333, 0.3615], ["Si", 0.5, 1.0, 0.3615], ["Si", 0.6667, 0.3333, 0.3615], ["Si", 0.8333, 0.6667, 0.3615], ["Si", 0.8333, 0.1667, 0.3615], ["C", 0.1667, 0.6667, 0.3483], ["C", 0.3333, 0.0, 0.3483], ["C", 0.1667, 0.1667, 0.3483], ["C", 0.3333, 0.5, 0.3483], ["C", 0.5, 0.8333, 0.3483], ["C", 0.5, 0.3333, 0.3483], ["C", 0.6667, 0.6667, 0.3483], ["C", 0.8333, 0.0, 0.3483], ["C", 0.6667, 0.1667, 0.3483], ["C", 0.8333, 0.5, 0.3483], ["C", 0.0, 0.8333, 0.3483], ["C", 0.0, 0.3333, 0.3483], ["H", 0.1667, 0.6667, 0.326], ["H", 0.3333, 0.0, 0.326], ["H", 0.1667, 0.1667, 0.326], ["H", 0.3333, 0.5, 0.326], ["H", 0.5, 0.8333, 0.326], ["H", 0.5, 0.3333, 0.326], ["H", 0.6667, 0.6667, 0.326], ["H", 0.8333, 0.0, 0.326], ["H", 0.6667, 0.1667, 0.326], ["H", 0.8333, 0.5, 0.326], ["H", 0.0, 0.8333, 0.326], ["H", 0.0, 0.3333, 0.326], ["Si", 0.0007, 0.5014, 0.9991], ["Si", 0.1695, 0.8309, 0.9974], ["Si", 0.9984, 0.0011, 0.0005], ["Si", 0.1606, 0.3252, 0.0005], ["Si", 0.334, 0.6677, 0.9987], ["Si", 0.33, 0.1631, 0.9986], ["Si", 0.4967, 0.4977, 0.9992], ["Si", 0.661, 0.832, 0.0], ["Si", 0.5066, 0.0026, 0.9998], ["Si", 0.668, 0.3369, 0.9953], ["Si", 0.8332, 0.6709, 0.9971], ["Si", 0.8336, 0.1725, 0.0124], ["C", 0.1664, 0.6658, 0.0127], ["C", 0.3357, 0.9995, 0.0119], ["C", 0.1655, 0.1636, 0.0137], ["C", 0.3296, 0.496, 0.0123], ["C", 0.4993, 0.8341, 0.0137], ["C", 0.4994, 0.3317, 0.0113], ["C", 0.6649, 0.6663, 0.0124], ["C", 0.8309, 0.0009, 0.0139], ["C", 0.6664, 0.1725, 0.0137], ["C", 0.8329, 0.5024, 0.0112], ["C", 0.0008, 0.8343, 0.0118], ["C", 0.0025, 0.3377, 0.0148], ["Si", 0.1666, 0.6671, 0.0519], ["Si", 0.3332, 0.9993, 0.0517], ["Si", 0.1674, 0.1661, 0.0527], ["Si", 0.3331, 0.4994, 0.0519], ["Si", 0.4991, 0.8328, 0.0525], ["Si", 0.5003, 0.3334, 0.0514], ["Si", 0.666, 0.6659, 0.0519], ["Si", 0.8327, 0.9985, 0.0537], ["Si", 0.6651, 0.1682, 0.0535], ["Si", 0.8329, 0.5011, 0.0512], ["Si", 0.0006, 0.8329, 0.0516], ["Si", 0.0019, 0.3358, 0.054], ["C", 0.1667, 0.5, 0.0655], ["C", 0.3333, 0.8333, 0.0655], ["C", 0.1667, 1.0, 0.0655], ["C", 0.3333, 0.3333, 0.0655], ["C", 0.5, 0.6667, 0.0655], ["C", 0.5, 0.1667, 0.0655], ["C", 0.6667, 0.5, 0.0655], ["C", 0.8333, 0.8333, 0.0655], ["C", 0.6667, 1.0, 0.0655], ["C", 0.8333, 0.3333, 0.0655], ["C", 0.0, 0.6667, 0.0655], ["C", 0.0, 0.1667, 0.0655], ["Si", 0.1667, 0.5, 0.105], ["Si", 0.3333, 0.8333, 0.105], ["Si", 0.1667, 1.0, 0.105], ["Si", 0.3333, 0.3333, 0.105], ["Si", 0.5, 0.6667, 0.105], ["Si", 0.5, 0.1667, 0.105], ["Si", 0.6667, 0.5, 0.105], ["Si", 0.8333, 0.8333, 0.105], ["Si", 0.6667, 1.0, 0.105], ["Si", 0.8333, 0.3333, 0.105], ["Si", 0.0, 0.6667, 0.105], ["Si", 0.0, 0.1667, 0.105], ["C", 0.1667, 0.6667, 0.1182], ["C", 0.3333, 0.0, 0.1182], ["C", 0.1667, 0.1667, 0.1182], ["C", 0.3333, 0.5, 0.1182], ["C", 0.5, 0.8333, 0.1182], ["C", 0.5, 0.3333, 0.1182], ["C", 0.6667, 0.6667, 0.1182], ["C", 0.8333, 0.0, 0.1182], ["C", 0.6667, 0.1667, 0.1182], ["C", 0.8333, 0.5, 0.1182], ["C", 0.0, 0.8333, 0.1182], ["C", 0.0, 0.3333, 0.1182], ["Si", 0.1667, 0.6667, 0.1575], ["Si", 0.3333, 0.0, 0.1575], ["Si", 0.1667, 0.1667, 0.1575], ["Si", 0.3333, 0.5, 0.1575], ["Si", 0.5, 0.8333, 0.1575], ["Si", 0.5, 0.3333, 0.1575], ["Si", 0.6667, 0.6667, 0.1575], ["Si", 0.8333, 0.0, 0.1575], ["Si", 0.6667, 0.1667, 0.1575], ["Si", 0.8333, 0.5, 0.1575], ["Si", 0.0, 0.8333, 0.1575], ["Si", 0.0, 0.3333, 0.1575], ["C", 1.0, 0.5, 0.1705], ["C", 0.1667, 0.8333, 0.1705], ["C", 0.0, 0.0, 0.1705], ["C", 0.1667, 0.3333, 0.1705], ["C", 0.3333, 0.6667, 0.1705], ["C", 0.3333, 0.1667, 0.1705], ["C", 0.5, 0.5, 0.1705], ["C", 0.6667, 0.8333, 0.1705], ["C", 0.5, 1.0, 0.1705], ["C", 0.6667, 0.3333, 0.1705], ["C", 0.8333, 0.6667, 0.1705], ["C", 0.8333, 0.1667, 0.1705], ["Si", 1.0, 0.5, 0.21], ["Si", 0.1667, 0.8333, 0.21], ["Si", 0.0, 0.0, 0.21], ["Si", 0.1667, 0.3333, 0.21], ["Si", 0.3333, 0.6667, 0.21], ["Si", 0.3333, 0.1667, 0.21], ["Si", 0.5, 0.5, 0.21], ["Si", 0.6667, 0.8333, 0.21], ["Si", 0.5, 1.0, 0.21], ["Si", 0.6667, 0.3333, 0.21], ["Si", 0.8333, 0.6667, 0.21], ["Si", 0.8333, 0.1667, 0.21], ["C", 0.1667, 0.6667, 0.2232], ["C", 0.3333, 0.0, 0.2232], ["C", 0.1667, 0.1667, 0.2232], ["C", 0.3333, 0.5, 0.2232], ["C", 0.5, 0.8333, 0.2232], ["C", 0.5, 0.3333, 0.2232], ["C", 0.6667, 0.6667, 0.2232], ["C", 0.8333, 0.0, 0.2232], ["C", 0.6667, 0.1667, 0.2232], ["C", 0.8333, 0.5, 0.2232], ["C", 0.0, 0.8333, 0.2232], ["C", 0.0, 0.3333, 0.2232], ["H", 0.1667, 0.6667, 0.2455], ["H", 0.3333, 0.0, 0.2455], ["H", 0.1667, 0.1667, 0.2455], ["H", 0.3333, 0.5, 0.2455], ["H", 0.5, 0.8333, 0.2455], ["H", 0.5, 0.3333, 0.2455], ["H", 0.6667, 0.6667, 0.2455], ["H", 0.8333, 0.0, 0.2455], ["H", 0.6667, 0.1667, 0.2455], ["H", 0.8333, 0.5, 0.2455], ["H", 0.0, 0.8333, 0.2455], ["H", 0.0, 0.3333, 0.2455], ["N", 0.9299, 0.6401, 0.6871], ["N", 0.0278, 0.818, 0.8868], ["Pr", 0.1332, 0.2743, 0.7409], ["Pr", 0.7157, 0.0487, 0.6952], ["O", 0.6962, 0.0567, 0.7925], ["Pr", 0.6771, 0.3906, 0.8333], ["O", 0.1233, 0.2978, 0.9675], ["O", 0.8446, 0.2313, 0.8513], ["N", 0.5887, 0.4306, 0.7145], ["N", 0.2343, 0.8183, 0.7779], ["O", 0.51, 0.1258, 0.8444], ["Pr", 0.7355, 0.1997, 0.6326], ["O", 0.2339, 0.8451, 0.8411], ["O", 0.8644, 0.1579, 0.6032], ["Pr", 0.1129, 0.1303, 0.6381], ["O", 0.0017, 0.4822, 0.9654], ["O", 0.5177, 0.0186, 0.6062], ["N", 0.6956, 0.3666, 0.6099], ["O", 0.6697, 0.8425, 0.6058], ["N", 0.2021, 0.1019, 0.8099], ["Pr", 0.052, 0.5467, 0.7808], ["Pr", 0.3808, 0.8629, 0.9353], ["O", 0.5875, 0.8155, 0.7147], ["Pr", 0.727, 0.2222, 0.7577], ["Pr", 0.4695, 0.2977, 0.9299], ["O", 0.1864, 0.661, 0.6579], ["N", 0.5226, 0.7243, 0.7832], ["O", 0.671, 0.3538, 0.8919], ["Pr", 0.0493, 0.4959, 0.697], ["O", 0.2087, 0.4627, 0.8498], ["Pr", 0.2453, 0.0431, 0.8634], ["N", 0.874, 0.1156, 0.7324], ["O", 0.4764, 0.5128, 0.6049], ["O", 0.5482, 0.0214, 0.9667], ["O", 0.8213, 0.687, 0.6068], ["Pr", 0.4251, 0.1667, 0.7008], ["Pr", 0.5257, 0.3927, 0.6354], ["O", 0.0271, 0.4948, 0.6058], ["O", 0.0687, 0.3294, 0.786], ["O", 0.9297, 0.5673, 0.8191], ["Pr", 0.3333, 0.9137, 0.6384], ["O", 0.0186, 0.0719, 0.8597], ["Pr", 0.0999, 0.6459, 0.8701], ["Pr", 0.3933, 0.7873, 0.7452], ["O", 0.2085, 0.0104, 0.6678], ["N", 0.5185, 0.0592, 0.7318], ["Pr", 0.8117, 0.0852, 0.9527], ["Ti", 0.6571, 0.6809, 0.9486], ["Pr", 0.8312, 0.8598, 0.8786], ["Pr", 0.1029, 0.946, 0.9358], ["Pr", 0.9013, 0.1082, 0.8172], ["Ti", 0.6243, 0.7237, 0.817], ["Pr", 0.2573, 0.5205, 0.6312], ["Pr", 0.0523, 0.2793, 0.8818], ["Pr", 0.4615, 0.9105, 0.8181], ["O", 0.3556, 0.0635, 0.9076], ["Pr", 0.9591, 0.6162, 0.6353], ["N", 0.6707, 0.8455, 0.9642], ["Pr", 0.7568, 0.8865, 0.7579], ["N", 0.3432, 0.6754, 0.9639], ["O", 0.3333, 0.3901, 0.6646], ["N", 0.1768, 0.83, 0.9619], ["O", 0.6474, 0.6775, 0.9099], ["O", 0.5369, 0.0957, 0.667], ["O", 0.6452, 0.6557, 0.6531], ["N", 0.824, 0.6805, 0.961], ["O", 0.33, 0.1681, 0.6092], ["O", 0.9765, 0.9727, 0.6053], ["Pr", 0.4356, 0.5917, 0.876], ["O", 0.9077, 0.2916, 0.6709], ["O", 0.2978, 0.3665, 0.9023], ["O", 0.1406, 0.8154, 0.6064], ["O", 0.0074, 0.4497, 0.9043], ["O", 0.2599, 0.5364, 0.724], ["O", 0.5003, 0.5034, 0.9642], ["O", 0.9786, 0.0107, 0.9668], ["O", 0.1625, 0.3162, 0.6049], ["O", 0.3506, 0.3452, 0.7666], ["Ti", 0.804, 0.5558, 0.7181], ["O", 0.8781, 0.9363, 0.6598], ["Pr", 0.0041, 0.8875, 0.7003], ["Pr", 0.6557, 0.141, 0.8813], ["N", 0.8171, 0.7204, 0.7353], ["O", 0.3482, 0.7115, 0.604], ["N", 0.591, 0.8225, 0.8467], ["Pr", 0.0462, 0.8363, 0.8081], ["Pr", 0.2037, 0.4842, 0.9378], ["Pr", 0.8524, 0.5053, 0.9321], ["O", 0.5974, 0.3111, 0.7866], ["O", 0.8223, 0.0658, 0.9062], ["O", 0.3121, 0.1554, 0.9647], ["N", 0.5488, 0.52, 0.8281], ["Pr", 0.5922, 0.5074, 0.7663], ["N", 0.8235, 0.8459, 0.8061], ["Ti", 0.7726, 0.8048, 0.6306], ["N", 0.6695, 0.3302, 0.9599], ["Pr", 0.2844, 0.3656, 0.8127], ["Pr", 0.5027, 0.581, 0.6962], ["Pr", 0.3378, 0.1058, 0.7711], ["N", 0.9021, 0.4722, 0.7395], ["O", 0.199, 0.0916, 0.7294], ["O", 0.3075, 0.6887, 0.8974]]}, "structure_after_r2scan": {"lattice_angstrom": [[9.228, 5.328, 0.0], [-9.228, 5.328, 0.0], [0.0, 0.0, 47.952]], "sites_fractional": [["Si", 0.0081, 0.4971, 0.5713], ["Si", 0.1619, 0.8301, 0.5724], ["Si", 0.9948, 0.9947, 0.5714], ["Si", 0.1617, 0.3247, 0.5708], ["Si", 0.3373, 0.678, 0.5709], ["Si", 0.3354, 0.1673, 0.5741], ["Si", 0.4938, 0.5023, 0.5715], ["Si", 0.6667, 0.8363, 0.5706], ["Si", 0.5046, 0.0055, 0.5721], ["Si", 0.6751, 0.3424, 0.5747], ["Si", 0.8314, 0.6696, 0.571], ["Si", 0.8372, 0.1645, 0.5707], ["C", 0.1675, 0.6686, 0.5581], ["C", 0.3326, 0.9995, 0.5602], ["C", 0.1665, 0.1611, 0.559], ["C", 0.3281, 0.5014, 0.5589], ["C", 0.504, 0.8394, 0.5579], ["C", 0.5017, 0.3358, 0.5604], ["C", 0.6639, 0.6668, 0.5586], ["C", 0.8331, 0.9978, 0.5573], ["C", 0.6704, 0.1722, 0.5594], ["C", 0.8397, 0.5049, 0.5599], ["C", 0.9986, 0.8323, 0.5583], ["C", 0.0007, 0.3307, 0.5573], ["Si", 0.1666, 0.667, 0.519], ["Si", 0.333, 1.0, 0.5199], ["Si", 0.1666, 0.1651, 0.5194], ["Si", 0.3317, 0.5001, 0.5192], ["Si", 0.501, 0.8347, 0.5188], ["Si", 0.5003, 0.3332, 0.5201], ["Si", 0.6661, 0.6666, 0.519], ["Si", 0.8332, 0.9994, 0.5186], ["Si", 0.6672, 0.1681, 0.5197], ["Si", 0.8345, 0.5008, 0.5196], ["Si", 0.9999, 0.8331, 0.519], ["Si", 0.0001, 0.333, 0.5186], ["C", 0.1667, 0.5, 0.506], ["C", 0.3333, 0.8333, 0.506], ["C", 0.1667, 1.0, 0.506], ["C", 0.3333, 0.3333, 0.506], ["C", 0.5, 0.6667, 0.506], ["C", 0.5, 0.1667, 0.506], ["C", 0.6667, 0.5, 0.506], ["C", 0.8333, 0.8333, 0.506], ["C", 0.6667, 1.0, 0.506], ["C", 0.8333, 0.3333, 0.506], ["C", 0.0, 0.6667, 0.506], ["C", 0.0, 0.1667, 0.506], ["Si", 0.1667, 0.5, 0.4665], ["Si", 0.3333, 0.8333, 0.4665], ["Si", 0.1667, 1.0, 0.4665], ["Si", 0.3333, 0.3333, 0.4665], ["Si", 0.5, 0.6667, 0.4665], ["Si", 0.5, 0.1667, 0.4665], ["Si", 0.6667, 0.5, 0.4665], ["Si", 0.8333, 0.8333, 0.4665], ["Si", 0.6667, 1.0, 0.4665], ["Si", 0.8333, 0.3333, 0.4665], ["Si", 0.0, 0.6667, 0.4665], ["Si", 0.0, 0.1667, 0.4665], ["C", 0.1667, 0.6667, 0.4533], ["C", 0.3333, 0.0, 0.4533], ["C", 0.1667, 0.1667, 0.4533], ["C", 0.3333, 0.5, 0.4533], ["C", 0.5, 0.8333, 0.4533], ["C", 0.5, 0.3333, 0.4533], ["C", 0.6667, 0.6667, 0.4533], ["C", 0.8333, 0.0, 0.4533], ["C", 0.6667, 0.1667, 0.4533], ["C", 0.8333, 0.5, 0.4533], ["C", 0.0, 0.8333, 0.4533], ["C", 0.0, 0.3333, 0.4533], ["Si", 0.1667, 0.6667, 0.414], ["Si", 0.3333, 0.0, 0.414], ["Si", 0.1667, 0.1667, 0.414], ["Si", 0.3333, 0.5, 0.414], ["Si", 0.5, 0.8333, 0.414], ["Si", 0.5, 0.3333, 0.414], ["Si", 0.6667, 0.6667, 0.414], ["Si", 0.8333, 0.0, 0.414], ["Si", 0.6667, 0.1667, 0.414], ["Si", 0.8333, 0.5, 0.414], ["Si", 0.0, 0.8333, 0.414], ["Si", 0.0, 0.3333, 0.414], ["C", 1.0, 0.5, 0.401], ["C", 0.1667, 0.8333, 0.401], ["C", 0.0, 0.0, 0.401], ["C", 0.1667, 0.3333, 0.401], ["C", 0.3333, 0.6667, 0.401], ["C", 0.3333, 0.1667, 0.401], ["C", 0.5, 0.5, 0.401], ["C", 0.6667, 0.8333, 0.401], ["C", 0.5, 1.0, 0.401], ["C", 0.6667, 0.3333, 0.401], ["C", 0.8333, 0.6667, 0.401], ["C", 0.8333, 0.1667, 0.401], ["Si", 1.0, 0.5, 0.3615], ["Si", 0.1667, 0.8333, 0.3615], ["Si", 0.0, 0.0, 0.3615], ["Si", 0.1667, 0.3333, 0.3615], ["Si", 0.3333, 0.6667, 0.3615], ["Si", 0.3333, 0.1667, 0.3615], ["Si", 0.5, 0.5, 0.3615], ["Si", 0.6667, 0.8333, 0.3615], ["Si", 0.5, 1.0, 0.3615], ["Si", 0.6667, 0.3333, 0.3615], ["Si", 0.8333, 0.6667, 0.3615], ["Si", 0.8333, 0.1667, 0.3615], ["C", 0.1667, 0.6667, 0.3483], ["C", 0.3333, 0.0, 0.3483], ["C", 0.1667, 0.1667, 0.3483], ["C", 0.3333, 0.5, 0.3483], ["C", 0.5, 0.8333, 0.3483], ["C", 0.5, 0.3333, 0.3483], ["C", 0.6667, 0.6667, 0.3483], ["C", 0.8333, 0.0, 0.3483], ["C", 0.6667, 0.1667, 0.3483], ["C", 0.8333, 0.5, 0.3483], ["C", 0.0, 0.8333, 0.3483], ["C", 0.0, 0.3333, 0.3483], ["H", 0.1667, 0.6667, 0.326], ["H", 0.3333, 0.0, 0.326], ["H", 0.1667, 0.1667, 0.326], ["H", 0.3333, 0.5, 0.326], ["H", 0.5, 0.8333, 0.326], ["H", 0.5, 0.3333, 0.326], ["H", 0.6667, 0.6667, 0.326], ["H", 0.8333, 0.0, 0.326], ["H", 0.6667, 0.1667, 0.326], ["H", 0.8333, 0.5, 0.326], ["H", 0.0, 0.8333, 0.326], ["H", 0.0, 0.3333, 0.326], ["Si", 0.9999, 0.4999, 0.9994], ["Si", 0.1701, 0.8298, 0.9974], ["Si", 0.0002, 0.0005, 0.0005], ["Si", 0.16, 0.3234, 0.0004], ["Si", 0.3333, 0.6653, 0.9984], ["Si", 0.3292, 0.1617, 0.9987], ["Si", 0.4958, 0.4952, 0.9992], ["Si", 0.6607, 0.8308, 0.9998], ["Si", 0.5066, 0.0009, 0.9994], ["Si", 0.667, 0.3353, 0.9957], ["Si", 0.8338, 0.6695, 0.9971], ["Si", 0.8331, 0.1707, 0.0122], ["C", 0.1662, 0.6642, 0.0126], ["C", 0.3363, 0.9987, 0.0118], ["C", 0.1656, 0.1629, 0.0138], ["C", 0.3295, 0.4949, 0.0121], ["C", 0.4987, 0.8325, 0.0134], ["C", 0.4986, 0.3303, 0.0115], ["C", 0.6647, 0.6648, 0.0122], ["C", 0.8312, 0.9998, 0.0136], ["C", 0.6661, 0.1706, 0.0135], ["C", 0.8328, 0.5012, 0.0112], ["C", 0.0012, 0.8333, 0.0116], ["C", 0.0014, 0.3359, 0.0148], ["Si", 0.1666, 0.6669, 0.0518], ["Si", 0.3334, 0.9989, 0.0515], ["Si", 0.1676, 0.166, 0.0526], ["Si", 0.3329, 0.4989, 0.0518], ["Si", 0.4986, 0.8321, 0.0523], ["Si", 0.5, 0.3331, 0.0514], ["Si", 0.6658, 0.6656, 0.0518], ["Si", 0.8326, 0.9984, 0.0537], ["Si", 0.6649, 0.1679, 0.0535], ["Si", 0.8329, 0.5012, 0.0512], ["Si", 0.001, 0.8328, 0.0515], ["Si", 0.0018, 0.3356, 0.0541], ["C", 0.1667, 0.5, 0.0655], ["C", 0.3333, 0.8333, 0.0655], ["C", 0.1667, 1.0, 0.0655], ["C", 0.3333, 0.3333, 0.0655], ["C", 0.5, 0.6667, 0.0655], ["C", 0.5, 0.1667, 0.0655], ["C", 0.6667, 0.5, 0.0655], ["C", 0.8333, 0.8333, 0.0655], ["C", 0.6667, 1.0, 0.0655], ["C", 0.8333, 0.3333, 0.0655], ["C", 0.0, 0.6667, 0.0655], ["C", 0.0, 0.1667, 0.0655], ["Si", 0.1667, 0.5, 0.105], ["Si", 0.3333, 0.8333, 0.105], ["Si", 0.1667, 1.0, 0.105], ["Si", 0.3333, 0.3333, 0.105], ["Si", 0.5, 0.6667, 0.105], ["Si", 0.5, 0.1667, 0.105], ["Si", 0.6667, 0.5, 0.105], ["Si", 0.8333, 0.8333, 0.105], ["Si", 0.6667, 1.0, 0.105], ["Si", 0.8333, 0.3333, 0.105], ["Si", 0.0, 0.6667, 0.105], ["Si", 0.0, 0.1667, 0.105], ["C", 0.1667, 0.6667, 0.1182], ["C", 0.3333, 0.0, 0.1182], ["C", 0.1667, 0.1667, 0.1182], ["C", 0.3333, 0.5, 0.1182], ["C", 0.5, 0.8333, 0.1182], ["C", 0.5, 0.3333, 0.1182], ["C", 0.6667, 0.6667, 0.1182], ["C", 0.8333, 0.0, 0.1182], ["C", 0.6667, 0.1667, 0.1182], ["C", 0.8333, 0.5, 0.1182], ["C", 0.0, 0.8333, 0.1182], ["C", 0.0, 0.3333, 0.1182], ["Si", 0.1667, 0.6667, 0.1575], ["Si", 0.3333, 0.0, 0.1575], ["Si", 0.1667, 0.1667, 0.1575], ["Si", 0.3333, 0.5, 0.1575], ["Si", 0.5, 0.8333, 0.1575], ["Si", 0.5, 0.3333, 0.1575], ["Si", 0.6667, 0.6667, 0.1575], ["Si", 0.8333, 0.0, 0.1575], ["Si", 0.6667, 0.1667, 0.1575], ["Si", 0.8333, 0.5, 0.1575], ["Si", 0.0, 0.8333, 0.1575], ["Si", 0.0, 0.3333, 0.1575], ["C", 1.0, 0.5, 0.1705], ["C", 0.1667, 0.8333, 0.1705], ["C", 0.0, 0.0, 0.1705], ["C", 0.1667, 0.3333, 0.1705], ["C", 0.3333, 0.6667, 0.1705], ["C", 0.3333, 0.1667, 0.1705], ["C", 0.5, 0.5, 0.1705], ["C", 0.6667, 0.8333, 0.1705], ["C", 0.5, 1.0, 0.1705], ["C", 0.6667, 0.3333, 0.1705], ["C", 0.8333, 0.6667, 0.1705], ["C", 0.8333, 0.1667, 0.1705], ["Si", 1.0, 0.5, 0.21], ["Si", 0.1667, 0.8333, 0.21], ["Si", 0.0, 0.0, 0.21], ["Si", 0.1667, 0.3333, 0.21], ["Si", 0.3333, 0.6667, 0.21], ["Si", 0.3333, 0.1667, 0.21], ["Si", 0.5, 0.5, 0.21], ["Si", 0.6667, 0.8333, 0.21], ["Si", 0.5, 1.0, 0.21], ["Si", 0.6667, 0.3333, 0.21], ["Si", 0.8333, 0.6667, 0.21], ["Si", 0.8333, 0.1667, 0.21], ["C", 0.1667, 0.6667, 0.2232], ["C", 0.3333, 0.0, 0.2232], ["C", 0.1667, 0.1667, 0.2232], ["C", 0.3333, 0.5, 0.2232], ["C", 0.5, 0.8333, 0.2232], ["C", 0.5, 0.3333, 0.2232], ["C", 0.6667, 0.6667, 0.2232], ["C", 0.8333, 0.0, 0.2232], ["C", 0.6667, 0.1667, 0.2232], ["C", 0.8333, 0.5, 0.2232], ["C", 0.0, 0.8333, 0.2232], ["C", 0.0, 0.3333, 0.2232], ["H", 0.1667, 0.6667, 0.2455], ["H", 0.3333, 0.0, 0.2455], ["H", 0.1667, 0.1667, 0.2455], ["H", 0.3333, 0.5, 0.2455], ["H", 0.5, 0.8333, 0.2455], ["H", 0.5, 0.3333, 0.2455], ["H", 0.6667, 0.6667, 0.2455], ["H", 0.8333, 0.0, 0.2455], ["H", 0.6667, 0.1667, 0.2455], ["H", 0.8333, 0.5, 0.2455], ["H", 0.0, 0.8333, 0.2455], ["H", 0.0, 0.3333, 0.2455], ["N", 0.9313, 0.6201, 0.6847], ["N", 0.0262, 0.7936, 0.8858], ["Pr", 0.1383, 0.2528, 0.7409], ["Pr", 0.7466, 0.0195, 0.6898], ["O", 0.7099, 0.0529, 0.7944], ["Pr", 0.6885, 0.3564, 0.8294], ["O", 0.1192, 0.2943, 0.9675], ["O", 0.8677, 0.2302, 0.8501], ["N", 0.5881, 0.3885, 0.7015], ["N", 0.1996, 0.7801, 0.7738], ["O", 0.5351, 0.1095, 0.849], ["Pr", 0.7208, 0.1904, 0.6331], ["O", 0.2467, 0.8199, 0.841], ["O", 0.8519, 0.1529, 0.6038], ["Pr", 0.1397, 0.1261, 0.6383], ["O", 0.0001, 0.4794, 0.9656], ["O", 0.5135, 0.0144, 0.6062], ["N", 0.6975, 0.3678, 0.6105], ["O", 0.6727, 0.8392, 0.6058], ["N", 0.2166, 0.0818, 0.8112], ["Pr", 0.048, 0.516, 0.7757], ["Pr", 0.3793, 0.8582, 0.9356], ["O", 0.5755, 0.797, 0.7144], ["Pr", 0.7234, 0.1845, 0.7548], ["Pr", 0.4643, 0.2917, 0.93], ["O", 0.1861, 0.6361, 0.6587], ["N", 0.5267, 0.7222, 0.7843], ["O", 0.671, 0.3571, 0.8957], ["Pr", 0.0407, 0.4743, 0.6959], ["O", 0.2344, 0.4354, 0.8493], ["Pr", 0.2454, 0.0122, 0.8632], ["N", 0.8812, 0.0856, 0.7305], ["O", 0.4751, 0.5117, 0.6053], ["O", 0.5487, 0.0179, 0.9662], ["O", 0.8235, 0.685, 0.6064], ["Pr", 0.4269, 0.1286, 0.6989], ["Pr", 0.5352, 0.4026, 0.6368], ["O", 0.032, 0.4889, 0.6052], ["O", 0.0781, 0.298, 0.7857], ["O", 0.9372, 0.5427, 0.818], ["Pr", 0.3363, 0.8806, 0.6386], ["O", 0.0272, 0.0568, 0.8593], ["Pr", 0.0886, 0.6221, 0.8689], ["Pr", 0.3877, 0.7651, 0.7467], ["O", 0.2127, 0.9829, 0.6668], ["N", 0.494, 0.0311, 0.7367], ["Pr", 0.8201, 0.0844, 0.9528], ["Ti", 0.6564, 0.6771, 0.9489], ["Pr", 0.8316, 0.8522, 0.8796], ["Pr", 0.1051, 0.9425, 0.9359], ["Pr", 0.9189, 0.0914, 0.8159], ["Ti", 0.6379, 0.7059, 0.8146], ["Pr", 0.256, 0.5046, 0.6298], ["Pr", 0.0724, 0.2677, 0.8809], ["Pr", 0.4924, 0.9046, 0.8217], ["O", 0.3351, 0.0552, 0.9094], ["Pr", 0.9602, 0.6081, 0.6335], ["N", 0.6723, 0.8435, 0.964], ["Pr", 0.7497, 0.8562, 0.7551], ["N", 0.3427, 0.6704, 0.9634], ["O", 0.3165, 0.3686, 0.6618], ["N", 0.1789, 0.8259, 0.9618], ["O", 0.6453, 0.6698, 0.9102], ["O", 0.541, 0.0412, 0.6679], ["O", 0.6591, 0.665, 0.6529], ["N", 0.8244, 0.678, 0.9608], ["O", 0.3373, 0.1724, 0.609], ["O", 0.9726, 0.9698, 0.6059], ["Pr", 0.4347, 0.5867, 0.8777], ["O", 0.8906, 0.2657, 0.6717], ["O", 0.302, 0.3719, 0.9059], ["O", 0.1428, 0.8147, 0.6068], ["O", 0.9863, 0.4134, 0.903], ["O", 0.2062, 0.5073, 0.7328], ["O", 0.5009, 0.4996, 0.9643], ["O", 0.9815, 0.0079, 0.9667], ["O", 0.1532, 0.3002, 0.6047], ["O", 0.3675, 0.3252, 0.7635], ["Ti", 0.7865, 0.521, 0.7126], ["O", 0.8947, 0.9396, 0.6612], ["Pr", 0.0086, 0.8685, 0.6986], ["Pr", 0.7048, 0.1704, 0.8846], ["N", 0.7651, 0.6745, 0.7278], ["O", 0.3494, 0.708, 0.6046], ["N", 0.6124, 0.7974, 0.8473], ["Pr", 0.0546, 0.8105, 0.8082], ["Pr", 0.1921, 0.4796, 0.9378], ["Pr", 0.849, 0.4998, 0.9327], ["O", 0.6019, 0.2702, 0.7853], ["O", 0.8363, 0.0547, 0.9065], ["O", 0.3084, 0.1515, 0.9649], ["N", 0.5734, 0.4972, 0.8181], ["Pr", 0.6094, 0.4752, 0.7675], ["N", 0.8318, 0.8271, 0.8013], ["Ti", 0.791, 0.8155, 0.6284], ["N", 0.6667, 0.3287, 0.9602], ["Pr", 0.3, 0.3391, 0.8108], ["Pr", 0.5371, 0.583, 0.6952], ["Pr", 0.3356, 0.0762, 0.7682], ["N", 0.8696, 0.4429, 0.7389], ["O", 0.1979, 0.0636, 0.7272], ["O", 0.2981, 0.6735, 0.8975]]}, "definitions": "The barrier for holes is the channel's valence edge less the insulator's, and that for electrons is the insulator's conduction edge less the channel's. By our own rule, the glass's valence edge passes over one filled level for every 20 anions, which in oxides usually puts it 0.2 to 0.7 eV under the highest, and with nitrogen can put it further. Its conduction edge passes over up to as many empty levels that are spread over fewer than ten atoms.", "run_times": ["r²SCAN and HSE06 on the channel's crystal in our DFT code (8 atoms): 8 s on 16 vCPUs (Intel Xeon).", "melt, quench and vibrations of the glass with PET-MAD, 6 runs (94 atoms): 745 to 2,291 s each on 4 vCPUs (AMD EPYC, Intel Xeon).", "r²SCAN relaxation of the glass in our DFT code, 6 runs (94 atoms): 591 to 1,099 s each on 16 vCPUs (Intel Xeon).", "levels of the glass in our DFT code, once with HSE06 and twice with dielectric-dependent PBE0, 6 runs (94 atoms): 451 to 552 s each on 16 vCPUs (Intel Xeon).", "melt and quench of the insulator on the channel with PET-MAD, 10 runs (270 atoms): 620 to 3,597 s each on 16 vCPUs (AMD EPYC, Intel Xeon).", "r²SCAN relaxation of the stack in our DFT code, 10 runs (366 atoms): 353 to 1,117 s each on 16 vCPUs (AMD EPYC, Intel Xeon)."]}